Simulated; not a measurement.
{"formula": "Zr4RhBi2", "space_group": "I4/mcm", "property": "orbital make-up of the electronic states", "method": {"name": "r²SCAN, with Löwdin's projections of the states", "program": "our DFT code", "known_error": "In our tests on 61 crystals, our DFT code and VASP agreed within 0.05 eV on a centre and 1 point on a share nine times in ten, but another choice of orbitals often changes a share by 10 to 60% of itself, and typically moves a centre by 0.1 eV, or by 0.3 for an early metal's d and 0.7 for a metal's p."}, "notes": ["Our DFT code projects the states on free atoms' orbitals, made orthogonal by Löwdin's method, and our own script averages over energy, so counts and shares are approximate.", "A shell's centre is the mean energy of the middle 80% of its filled states, over all its element's atoms, and its marks are the means around their 10% and 90% points. Its count includes its share of the bonds, so a formally empty shell has one too.", "Energies are from the Fermi level, and states are counted down to −12 eV, or −17 for Zr 4d, Bi 6s and Bi 6p. A shell may have gaps between its marks, so its centre is a mean and needn't be a level. Weight in a distant band can pull a mark far out, and the centre too.", "Densities of states are of both spins, and are converged to about 5%, except beside narrow peaks and in dips. Those at the Fermi level are averaged over about 0.1 eV, so beside a steep edge they take in its tail.", "The rest of the states lies in shells that aren't named, such as most elements' outer s, or in no orbital, as between the atoms. Most metals' empty p shells aren't projected on, so their neighbours' counts and shares take in part of that weight.", "These states are calculated without spin–orbit coupling, which would split Bi 6p."], "structure": {"cell": {"a": 11.207, "c": 5.337}, "sites": [["Zr", "16k", 0.0836, 0.202, 0], ["Rh", "4a", 0, 0, 0.25], ["Bi", "8h", 0.1416, 0.6416, 0]], "relaxed_in": "r²SCAN", "starting_structure": "a calculated one, made by putting other elements into a structure from the Materials Project or the Crystallography Open Database and relaxing it with the learned potential PET-OMat"}, "values": {"filled_shells": {"Zr 4d": {"electrons_per_atom": 3.0, "centre_eV": -1.83, "lower_mark_eV": -4.4, "upper_mark_eV": -0.3}, "Rh 4d": {"electrons_per_atom": 8.1, "centre_eV": -3.32, "lower_mark_eV": -4.5, "upper_mark_eV": -1.7}, "Bi 6s": {"electrons_per_atom": 1.7, "centre_eV": -11.2, "lower_mark_eV": -11.6, "upper_mark_eV": -8.8}, "Bi 6p": {"electrons_per_atom": 3.7, "centre_eV": -2.81, "lower_mark_eV": -4.5, "upper_mark_eV": -1.1}}, "states_at_the_fermi_level_per_eV_per_atom": 0.43, "mean_states_per_eV_per_atom_in_ranges_from_the_fermi_level": {"−1.5 to 0 eV": 0.86, "−0.3 to 0 eV": 0.64, "0 to 0.3 eV": 0.65, "0 to 1.5 eV": 0.84}, "shares_at_the_fermi_level_percent": {"Zr 4d": 82, "Rh 4d": 8, "Bi 6p": 4, "the rest": 6}, "states_at_the_fermi_level_per_eV_per_atom_of_its_element": {"Zr 4d": 0.63, "Rh 4d": 0.23, "Bi 6s": 0.003, "Bi 6p": 0.055}}, "ground_state": {"method": "r²SCAN", "program": "our DFT code", "energy_above_hull_meV_per_atom": 29, "magnetic_order": "none"}, "notes_on_the_results": {"notes": ["Within 1.5 eV of the Fermi level the density of states, per eV and atom and averaged over about 0.1 eV, is highest (1.66) at −0.40 eV. It stays above half of that from −0.53 to −0.23 eV. Within 1.5 eV of the Fermi level it is lowest (0.43) at the Fermi level."]}, "run_times": {"this_property": ["Our DFT code, r²SCAN single point with density of states (14 atoms, 8×8×8 k-mesh, 14×14×14 k-mesh for the density of states): 76 s on 16 vCPUs (AMD EPYC)."]}}